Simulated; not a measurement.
{"formula": "Y2Ni3CuAl4", "space_group": "P-4m2", "property": "orbital make-up of the electronic states", "method": {"name": "r²SCAN, with Löwdin's projections of the states", "program": "our DFT code", "known_error": "In our tests on 61 crystals, our DFT code and VASP agreed within 0.05 eV on a centre and 1 point on a share nine times in ten, but another choice of orbitals often changes a share by 10 to 60% of itself, and typically moves a centre by 0.1 eV, or by 0.3 for an early metal's d and 0.7 for a metal's p."}, "notes": ["Our DFT code projects the states on free atoms' orbitals, made orthogonal by Löwdin's method, and our own script averages over energy, so counts and shares are approximate.", "A shell's centre is the mean energy of the middle 80% of its filled states, over all its element's atoms, and its marks are the means around their 10% and 90% points. Its count includes its share of the bonds, so a formally empty shell has one too.", "Energies are from the Fermi level, and states are counted down to −12 eV, or −17 for Y 4d and Al 3p. A shell may have gaps between its marks, so its centre is a mean and needn't be a level. Weight in a distant band can pull a mark far out, and the centre too.", "Densities of states are of both spins, and are converged to about 5%, except beside narrow peaks and in dips. Those at the Fermi level are averaged over about 0.1 eV, so beside a steep edge they take in its tail.", "The rest of the states lies in shells that aren't named, such as most elements' outer s, or in no orbital, as between the atoms. Most metals' empty p shells aren't projected on, so their neighbours' counts and shares take in part of that weight.", "The d shell of Y is wide enough to take in part of the neighbours' states, so its weight in the filled states and at the Fermi level can be too high."], "values": {"filled_shells": {"Y 4d": {"electrons_per_atom": 2.1, "centre_eV": -2.31, "lower_mark_eV": -5.8, "upper_mark_eV": -0.2}, "Ni 3d": {"electrons_per_atom": 8.9, "centre_eV": -1.94, "lower_mark_eV": -3.0, "upper_mark_eV": -1.0}, "Cu 3d": {"electrons_per_atom": 9.7, "centre_eV": -3.67, "lower_mark_eV": -4.3, "upper_mark_eV": -2.6}, "Al 3p": {"electrons_per_atom": 2.4, "centre_eV": -2.81, "lower_mark_eV": -6.1, "upper_mark_eV": -0.4}}, "states_at_the_fermi_level_per_eV_per_atom": 0.69, "mean_states_per_eV_per_atom_in_ranges_from_the_fermi_level": {"−1.5 to 0 eV": 0.66, "−0.3 to 0 eV": 0.74, "0 to 0.3 eV": 0.64, "0 to 1.5 eV": 0.44}, "shares_at_the_fermi_level_percent": {"Al 3p": 32, "Y 4d": 28, "Ni 3d": 26, "Cu 3d": 2, "the rest": 11}, "states_at_the_fermi_level_per_eV_per_atom_of_its_element": {"Y 4d": 0.97, "Ni 3d": 0.61, "Cu 3d": 0.12, "Al 3p": 0.56}}, "structure": {"cell": {"a": 4.121, "c": 9.692}, "sites": [["Y", "2g", 0, 0.5, 0.2468], ["Ni", "1a", 0, 0, 0], ["Ni", "2g", 0, 0.5, 0.631], ["Cu", "1b", 0.5, 0.5, 0], ["Al", "1c", 0.5, 0.5, 0.5], ["Al", "1d", 0, 0, 0.5], ["Al", "2g", 0, 0.5, 0.8736]], "relaxed_in": "r²SCAN", "starting_structure": "a calculated one from the Alexandria database"}, "ground_state": {"method": "r²SCAN", "program": "our DFT code", "energy_above_hull_meV_per_atom": 68, "magnetic_order": "none"}, "notes_on_the_results": {"notes": ["Within 1.5 eV of the Fermi level the density of states, per eV and atom and averaged over about 0.1 eV, is highest (1.24) at the lower end of that range. Within 1.5 eV of the Fermi level it is lowest (0.31) at +1.30 eV."]}, "run_times": {"this_property": ["Our DFT code, r²SCAN single point with density of states (10 atoms, 324 k-points, 1,792-point k-mesh for the density of states): 28 s on 16 vCPUs (AMD EPYC)."]}}